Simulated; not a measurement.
{"formula": "K4Y3SbSe8", "space_group": "R-3m", "property": "electric field gradients and quadrupole couplings", "method": {"name": "r²SCAN+rVV10", "program": "dft", "known_error": "In our tests on 74 crystals, 83 quadrupole couplings of various elements lay typically 10% from the measured ones, and within 25% four times in five, though small ones can be far off."}, "notes": ["The gradients are for atoms at rest. Vzz is the tensor's principal value of largest size. A coupling is the size of eQVzz/h, for the isotope's tabulated quadrupole moment Q (Stone, IAEA, INDC(NDS)-0833, 2021). A site's number counts its element's sites in the structure's order.", "Spin–orbit coupling is left out, which can move the gradients at and beside Sb. In our tests it moved some heavy elements' by next to nothing, and Bi's in Bi₂Se₃ by over half.", "The remaining notes are on the crystal's structure and ground state.", "The gap in r²SCAN+rVV10 is typically 20 to 30% too narrow, by our tests."], "structure": {"cell": {"a": 8.372, "c": 22.639}, "sites": [["K", "3a", 0, 0, 0], ["K", "9e", 0.5, 0, 0], ["Y", "9d", 0.5, 0, 0.5], ["Sb", "3b", 0, 0, 0.5], ["Se", "6c", 0, 0, 0.2361], ["Se", "18h", 0.1662, 0.8338, 0.0974]], "relaxed_in": "r²SCAN+rVV10", "starting_structure": "a calculated one from the Alexandria database"}, "values": {"sites": {"K1": {"Vzz_1e21_V_per_m2": -1.33, "asymmetry": 0.0, "isotope": "39K", "quadrupole_coupling_size_MHz": 1.93, "highest_NQR_line_MHz": 0.967}, "K2": {"Vzz_1e21_V_per_m2": -1.44, "asymmetry": 0.08, "isotope": "39K", "quadrupole_coupling_size_MHz": 2.11, "highest_NQR_line_MHz": 1.05}, "Y": {"Vzz_1e21_V_per_m2": 1.4, "asymmetry": 0.25}, "Sb": {"Vzz_1e21_V_per_m2": -2.53, "asymmetry": 0.0, "Vzz_axis": "along c", "isotope": "121Sb", "quadrupole_coupling_size_MHz": 33.2, "highest_NQR_line_MHz": 9.96}, "Se1": {"Vzz_1e21_V_per_m2": -0.36, "asymmetry": 0.0}, "Se2": {"Vzz_1e21_V_per_m2": 14.7, "asymmetry": 0.04}}}, "ground_state": {"method": "r²SCAN+rVV10", "program": "dft", "energy_above_hull_meV_per_atom": 5, "magnetic_order": "none"}, "notes_on_the_results": {"notes": ["By Löwdin's projections, Sb's p orbital along the axis of Vzz holds 0.80 electrons, and the two across it 0.76 each on average. These counts move charge from anions to cations, so they compare only between sites with like neighbours, and to about 0.03 electron. In our tests an imbalance of under 0.2 electron followed the gradient poorly."]}, "run_times": {"this_property": ["r²SCAN+rVV10 single point with electric field gradients (16 atoms, 108 k-points): 43 s on 4 vCPUs (Intel Xeon).", "r²SCAN+rVV10 single point (16 atoms, 108 k-points): 52 s on 4 vCPUs (Intel Xeon).", "Together these used 6.3 vCPU-minutes."]}}